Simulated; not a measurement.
{"formula": "Ba2RhSbO6", "space_group": "Fm-3m", "property": "optical response and colour of a metal", "method": {"name": "r²SCAN", "program": "dft", "known_error": "In our tests on 21 metals, its reflectance near 633 nm missed the measured one by 4 percentage points in the median, but by 19 to 28 in copper, TiN and AuAl₂, and in an earlier test by 38 in VN."}, "notes": ["The spectrum is that of independent particles, without local fields or spin–orbit coupling. The free electrons' damping isn't calculated, but taken as 0.1 eV. The transitions between bands are smeared by 0.1 eV, and their lifetimes, which would smooth peaks and dips, are left out.", "A reflectance is a flat surface's at normal incidence, and the colour is that of its mirror reflection in daylight. They and ε are means over polarisations. The film is free-standing and has that mean ε, and the sunlight is AM1.5G. The sphere is far smaller than the wavelength, and a value for a range is a mean over photon energy.", "Correlation, which makes the electrons of a narrow d band heavier, is left out, so the real plasma energies are probably lower."], "caution": "Some of these results are doubtful; see the notes after them.", "structure": {"cell": {"a": 8.129}, "sites": [["Ba", "8c", 0.25, 0.25, 0.25], ["Rh", "4a", 0, 0, 0], ["Sb", "4b", 0.5, 0.5, 0.5], ["O", "24e", 0.2558, 0, 0]], "relaxed_in": "r²SCAN", "starting_structure": "a calculated one from the Alexandria database"}, "values": {"unscreened_plasma_energy_of_free_electrons_eV": null, "lowest_plasmon_eV": null, "interband_onset_eV": 2.35, "reflectance_percent": {"450 nm": 21, "550 nm": 20, "633 nm": 18, "650 nm": 17}, "permittivity_at_633_nm": {"ε1": 6.0, "ε2": 0.31}, "interband_ε2": {"0.5 eV": 0.06, "0.75 eV": 0.08, "1 eV": 0.75, "1.25 eV": 0.84, "1.5 eV": 0.49, "2 eV": 0.31, "3 eV": 2.8, "5 eV": 4.2}, "colour_CIELAB": {"L*": 52, "a*": -3, "b*": -3, "C*": 4}, "sunlight_absorbed_by_an_opaque_piece_percent": 83, "daylight_through_a_10_nm_film_percent": 83, "absorption_of_a_small_sphere_in_water_um2_per_um3": {"400 to 700 nm": 4.2, "700 to 1350 nm": 1.3}, "mean_interband_ε2_from_800_to_2500_nm": 0.49}, "ground_state": {"method": "r²SCAN", "program": "dft", "energy_above_hull_meV_per_atom": 31, "magnetic_order": "none"}, "notes_on_the_results": {"notes": ["In this method it is a semimetal, whose few free carriers depend on how the Fermi level is smeared. Their plasma energy comes out about 1.2 eV, which is too rough to count as a value, and the plasmon gets none either.", "Up to 8 eV, the mean ε₂ of the transitions between bands has local peaks of 0.98 at 1.2 eV, 3.2 at 3.2 eV and 5.1 at 4.6 eV. It first reaches 1 at 2.35 eV.", "The absorption of a small sphere of it in water has no strong, clear peak between 0.5 and 5 eV, but rises to 31 μm² per μm³ by 5 eV. The sphere's plasmon needs ε₁ near −3.5 and a small ε₂.", "The remaining notes are on the crystal's structure and ground state.", "The ground state's bands, in r²SCAN, touch or overlap only slightly, and that functional can close a real gap.", "Spin–orbit coupling takes the ground state's density of states at the Fermi level from 0.19 to 0.02 per eV per atom."]}, "run_times": {"this_property": ["r²SCAN single point with independent-particle optics (10 atoms, 432 k-points, 103 bands, k·p interpolation between the k-points): 52 s on 4 vCPUs (AMD EPYC)."]}}